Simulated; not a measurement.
{"formula": "MnNbOF5·4H2O", "space_group": "P2_1", "property": "altermagnetism and spin splitting", "method": {"name": "r²SCAN+U+rVV10 (U = 1.7 eV on Mn)", "program": "dft", "known_error": "Its classing of a given order agreed with a second analysis for all 137 antiferromagnets in our tests, so it is as sure as the calculated order and structure."}, "notes": ["In the calculated order, spins are opposed in all of the Mn–Mn pairs at 5.40 Å and in none at 6.36 Å. The real crystal's pattern can be another.", "The remaining notes are on the crystal's structure and ground state.", "In our tests on oxides of divalent Mn or Ni, the gap in r²SCAN with a U was mostly too narrow, by up to 1.8 eV.", "r²SCAN+U+rVV10 can choose the wrong magnetic order, or give one to a crystal that really has none."], "values": {"is_altermagnet": false, "largest_spin_moment_within_a_sphere_μB": 4.22, "best_other_order_less_best_altermagnet_meV_per_magnetic_atom": -1.1}, "structure": {"cell": {"a": 5.398, "b": 10.329, "c": 7.482, "beta": 108.03}, "sites": [["Mn", "2a", -0.0064, 0.0006, 0.2511], ["Nb", "2a", 0.4914, 0.5026, 0.2309], ["O", "2a", 0.0972, 0.6684, 0.6046], ["O", "2a", 0.108, 0.829, 0.1231], ["O", "2a", 0.278, 0.3652, 0.6804], ["O", "2a", 0.2705, 0.1314, 0.1795], ["O", "2a", 0.2727, 0.5457, 0.0126], ["H", "2a", 0.2002, 0.6545, 0.5202], ["H", "2a", 0.1954, 0.8413, 0.0285], ["H", "2a", 0.189, 0.736, 0.6903], ["H", "2a", 0.2234, 0.7727, 0.2164], ["H", "2a", 0.2343, 0.2767, 0.7025], ["H", "2a", 0.2653, 0.2183, 0.2281], ["H", "2a", 0.2368, 0.1426, 0.0452], ["H", "2a", 0.2785, 0.366, 0.5506], ["F", "2a", 0.219, 0.1077, 0.7901], ["F", "2a", 0.2623, 0.9442, 0.5091], ["F", "2a", 0.2541, 0.3844, 0.3034], ["F", "2a", 0.359, 0.8524, 0.8587], ["F", "2a", 0.3989, 0.6433, 0.3739]], "relaxed_in": "r²SCAN+U+rVV10 (U = 1.7 eV on Mn)", "starting_structure": "a calculated one from the Materials Project"}, "ground_state": {"method": "r²SCAN+U+rVV10", "program": "dft", "energy_above_hull_meV_per_atom": 0, "magnetic_order": "antiferromagnetic"}, "notes_on_the_results": {"notes": ["It isn't an altermagnet, since a translation takes one spin's atoms to the other's, which makes the two spins' bands the same at every k-point. Of the orders that were searched, the best altermagnet lies 1.1 meV per Mn higher. That compares the best order of each sort on the structure and k-points of the search's rougher runs, and so leaves out what each gains by relaxing."]}}